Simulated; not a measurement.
{"formula": "Hf2Ni2Cu", "space_group": "Immm", "property": "orbital make-up of the electronic states", "method": {"name": "r²SCAN, with Löwdin's projections of the states", "program": "our DFT code", "known_error": "In our tests on 61 crystals, our DFT code and VASP agreed within 0.05 eV on a centre and 1 point on a share nine times in ten, but another choice of orbitals often changes a share by 10 to 60% of itself, and typically moves a centre by 0.1 eV, or by 0.3 for an early metal's d and 0.7 for a metal's p."}, "notes": ["Our DFT code projects the states on free atoms' orbitals, made orthogonal by Löwdin's method, and our own script averages over energy, so counts and shares are approximate.", "A shell's centre is the mean energy of the middle 80% of its filled states, over all its element's atoms, and its marks are the means around their 10% and 90% points. Its count includes its share of the bonds, so a formally empty shell has one too.", "Energies are from the Fermi level, and states are counted down to −12 eV, or −17 for Hf 5d. A shell may have gaps between its marks, so its centre is a mean and needn't be a level. Weight in a distant band can pull a mark far out, and the centre too.", "Densities of states are of both spins, and are converged to about 5%, except beside narrow peaks and in dips. Those at the Fermi level are averaged over about 0.1 eV, so beside a steep edge they take in its tail.", "The rest of the states lies in shells that aren't named, such as most elements' outer s, or in no orbital, as between the atoms. Most metals' empty p shells aren't projected on, so their neighbours' counts and shares take in part of that weight.", "These states are calculated without spin–orbit coupling, which would split Hf 5d."], "values": {"filled_shells": {"Hf 5d": {"electrons_per_atom": 3.2, "centre_eV": -2.51, "lower_mark_eV": -4.9, "upper_mark_eV": -0.3}, "Ni 3d": {"electrons_per_atom": 8.8, "centre_eV": -2.51, "lower_mark_eV": -3.9, "upper_mark_eV": -1.3}, "Cu 3d": {"electrons_per_atom": 9.7, "centre_eV": -3.38, "lower_mark_eV": -4.3, "upper_mark_eV": -1.9}}, "states_at_the_fermi_level_per_eV_per_atom": 0.67, "mean_states_per_eV_per_atom_in_ranges_from_the_fermi_level": {"−1.5 to 0 eV": 0.74, "−0.3 to 0 eV": 0.8, "0 to 0.3 eV": 0.68, "0 to 1.5 eV": 0.81}, "shares_at_the_fermi_level_percent": {"Hf 5d": 59, "Ni 3d": 20, "Cu 3d": 4, "the rest": 17}, "states_at_the_fermi_level_per_eV_per_atom_of_its_element": {"Hf 5d": 1.0, "Ni 3d": 0.33, "Cu 3d": 0.12}}, "structure": {"cell": {"a": 3.982, "b": 5.076, "c": 7.448}, "sites": [["Hf", "4i", 0, 0, 0.2978], ["Ni", "4g", 0, 0.2693, 0], ["Cu", "2b", 0, 0.5, 0.5]], "relaxed_in": "r²SCAN", "starting_structure": "a calculated one from the Alexandria database"}, "ground_state": {"method": "r²SCAN", "program": "our DFT code", "energy_above_hull_meV_per_atom": 54, "magnetic_order": "none"}, "notes_on_the_results": {"notes": ["Within 1.5 eV of the Fermi level the density of states, per eV and atom and averaged over about 0.1 eV, is highest (1.02) at +0.90 eV. Within 1.5 eV of the Fermi level it is lowest (0.55) at −0.50 eV."]}, "run_times": {"this_property": ["Our DFT code, r²SCAN single point with density of states (5 atoms, 11×11×11 k-mesh, 21×21×21 k-mesh for the density of states): 20 s on 16 vCPUs (AMD EPYC)."]}}